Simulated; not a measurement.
{"formula": "GaAl7N8", "space_group": "Cm", "property": "a dopant's or impurity's charge states, levels and formation energy", "of": {"defect": "Sr on Ga's site"}, "series": ["Guests on Ga's site in GaAl7N8 (Cm)", "Sr on Ga's site in different crystals"], "results": {"r²SCAN": {"method": {"name": "r²SCAN supercell at one k-point, searched from several starting structures in PBEsol, corrected for its size, and set against HSE06's band edges, with the energies of the states that are stable or nearly so from a larger supercell of 128 atoms", "program": "VASP 6.6.1 for the supercells and the alignment of the band edges, and our DFT code for the host's permittivities, gap in HSE06 and competing phases, with our own scripts for the search, the relaxations and the size correction", "known_error": "As it's run here, 23 levels of single acceptors were 0.20 eV from measured ones on average, or 48% of their mean depth, and mostly too deep. It gave no value for 1 more, which may be the harder ones. The tests of the method as it's run here weren't blind: the calculation, and our rules for which values count, were refined after results on those cases had been seen, though nothing was fitted to them. With earlier builds and no larger supercell, a blind test missed our pass mark on 15 acceptors, whose depths were 0.20 eV from measured ones on average (75% of the mean depth), and mostly too large. Localised holes have come out as much as 0.8 eV too deep, which for Zn in Ga₂O₃ was 108% of the measured depth. Formation energies were checked only for 8 interstitial 3d metals in Si, and were 0.43 eV (16%) from measured ones on average, and mostly too low.", "formation_energies": "They are VASP's, all raised by 0.01 eV, which is our DFT code's difference from it on single points at a charge of −1, each with its own elements. That is because VASP's PAW files here are lighter."}, "values": {"host_band_gap_in_HSE06_eV": 5.23, "stable_charges": [0, -1], "further_charges_may_be_stable": true, "transition_levels": [{"charges": "0/-1", "rests_on": "the carrier's orbital in the distorted cell without it, which avoids self-interaction", "above_valence_band_eV": 1.73, "below_conduction_band_eV": 3.5, "kind": "hole localised at the defect"}], "formation_energy_with_fermi_level_at_valence_band_top_eV": {"0": 5.11, "-1": 6.83}, "formation_energy_with_fermi_level_in_mid_gap_eV": 4.22, "growth_for_these_energies": {"favours_the_defect": "most", "chemical_potentials_from_elements_at_0_K_eV": {"Sr": -1.28, "Ga": -0.27}, "in_equilibrium_with": ["N₂ gas at 1000 K and 1 bar", "solid SrGa₄ from the Materials Project", "solid GaN from the Materials Project"]}, "unpaired_electrons": {"0": 1, "-1": 0}, "capture_of_a_carrier": {"charge_before": 0, "captures": "electron", "zero_phonon_line_eV": 3.5, "relaxation_energy_eV": 0.74, "mean_phonon_energy_meV": 72, "huang_rhys_factor": 10.3, "classical_barrier_to_nonradiative_capture_eV": 2.56, "emission_peak_if_radiative_eV": 2.76, "emission_width_at_300_K_eV": 0.58}}, "bader_charges": {"method": "Bader's partition of r²SCAN's density in our DFT code, on VASP's structures and spins, in units of e. They are usually much smaller than formal charges.", "by_the_cell's_charge": {"−1": {"guest": 1.38, "atom_that_it_replaces": 1.65, "nearest_neighbours": [{"element": "N", "count": 4, "mean_charge": -2.41, "in_the_perfect_crystal": -2.29}]}}}, "second_code": {"method": "Our DFT code repeated the stable states in r²SCAN as single points on VASP's structures and spins, with its own PAW files and its own energies of the elements. It then searched each for a lower electronic state, with the spin free and the atoms held. The structures, the band edges, any change in a larger supercell and any hydrogen-like estimate are taken from the first calculation, so those aren't checked. For a localised carrier only the closed shell at its structure was repeated, since its energy is taken from that.", "levels_above_valence_band": {"(0/−1)": {"VASP_eV": 1.73, "dft_eV": 1.7, "difference_as_percent_of_the_gap": -0.5}}, "formation_energy_from_the_elements_in_mid_gap": {"VASP_eV": 3.21, "dft_eV": 3.21, "difference_as_percent": 0.2}, "search_by_charge": {"−1": "It found no state more than 0.05 eV lower."}}}, "HSE06": {"method": {"name": "HSE06 supercell at one k-point, with the atoms relaxed from where r²SCAN left them after a search in PBEsol, and corrected for its size, with r²SCAN's changes of energy in a larger supercell of 128 atoms", "program": "Our DFT code, after the semilocal runs in VASP 6.6.1, with our own scripts for the search, the relaxations and the size correction", "known_error": "As it's run here, 22 levels of single acceptors were 0.12 eV from measured ones on average, or 29% of their mean depth. It gave no value for 2 more, which may be the harder ones. The tests of the method as it's run here weren't blind: the calculation, and our rules for which values count, were refined after results on those cases had been seen, though nothing was fitted to them. It usually binds a localised hole less deeply than the study in r²SCAN does."}, "values": {"host_band_gap_eV": 5.23, "stable_charges": [2, 1, 0, -1], "further_charges_may_be_stable": true, "transition_levels": [{"charges": "+2/+1", "above_valence_band_eV": 0.16, "below_conduction_band_eV": 5.07}, {"charges": "+1/0", "above_valence_band_eV": 0.62, "below_conduction_band_eV": 4.6}, {"charges": "0/-1", "above_valence_band_eV": 1.35, "below_conduction_band_eV": 3.88}], "capture_of_a_carrier": {"charge_before": 0, "captures": "electron", "zero_phonon_line_eV": 3.88, "relaxation_energy_eV": 0.82, "mean_phonon_energy_meV": 73, "huang_rhys_factor": 11.2, "classical_barrier_to_nonradiative_capture_eV": 2.86, "emission_peak_if_radiative_eV": 3.06, "emission_width_at_300_K_eV": 0.61}}}, "DD-RSH-CAM": {"method": {"name": "DD-RSH-CAM supercell at one k-point, with the atoms relaxed from where r²SCAN left them after a search in PBEsol, and corrected for its size, with r²SCAN's changes of energy in a larger supercell of 128 atoms", "program": "Our DFT code, after the semilocal runs in VASP 6.6.1, with our own scripts for the search, the relaxations and the size correction", "known_error": "As it's run here, 20 levels of single acceptors were 0.53 eV from measured ones on average, or 122% of their mean depth, and mostly too deep. We count that as a miss. It gave no value for 4 more, which may be the harder ones. The tests of the method as it's run here weren't blind: the calculation, and our rules for which values count, were refined after results on those cases had been seen, though nothing was fitted to them. Localised holes have come out over 1 eV too deep, which for Li in MgO is over 150% of the measured depth."}, "values": {"host_band_gap_eV": 5.99, "stable_charges": [2, 1, 0, -1], "further_charges_may_be_stable": true, "transition_levels": [{"charges": "+2/+1", "above_valence_band_eV": 0.8, "below_conduction_band_eV": 5.19}, {"charges": "+1/0", "above_valence_band_eV": 1.28, "below_conduction_band_eV": 4.71}, {"charges": "0/-1", "above_valence_band_eV": 2.02, "below_conduction_band_eV": 3.97}], "capture_of_a_carrier": {"charge_before": 0, "captures": "electron", "zero_phonon_line_eV": 3.97, "relaxation_energy_eV": 0.87, "mean_phonon_energy_meV": 72, "huang_rhys_factor": 12.1, "classical_barrier_to_nonradiative_capture_eV": 2.75, "emission_peak_if_radiative_eV": 3.1, "emission_width_at_300_K_eV": 0.63}}}}, "agreement": "The functionals r²SCAN, HSE06 and DD-RSH-CAM agree that this defect can turn negative (an acceptor level), but not on whether it can also turn positive (a donor level): in r²SCAN it is stable at a charge of 0 and −1; in HSE06 and DD-RSH-CAM at +2, +1, 0 and −1. A level counts here however deep it is, and needn't dope the crystal. In r²SCAN a state at a disputed charge isn't counted, so that difference may not be real. Further charges may be stable in each. Of the levels that can be compared, (+2/+1) differs most: HSE06 and DD-RSH-CAM put it 3% and 13% of the way up their gaps, and differ by 10% of the gap. These results aren't independent: the hybrids start from r²SCAN's structures and spins, or from each other's, and try no other charge, and r²SCAN takes HSE06's band edges.", "formation_energy_from_the_elements_in_mid_gap": {"about": "The guest comes from its element at 0 K, and any atom that it replaces returns to its own, so no compound limits their chemical potentials. The Fermi level is in the middle of HSE06's gap, and each method has its own lowest charge there. The elements have r²SCAN's structures and magnetic orders in each method, but for weak moments and moves worth under 0.05 eV, and any change that r²SCAN found in a larger supercell is added in each. Unless it's noted otherwise, the r²SCAN and rev-vdW-DF2 values are VASP's, shifted by our DFT code's difference from it on single points in r²SCAN. The HSE06 value comes from the same code and supercells as its levels, with no dispersion forces. The rev-vdW-DF2 value comes from single points in VASP on r²SCAN's structures and spins, at each charge within 0.5 eV of the lowest in r²SCAN. HSE06's and rev-vdW-DF2's formation energies haven't been checked against measurements.", "r²SCAN": {"program": "VASP, shifted towards our DFT code", "charge": -1, "energy_eV": 3.21}, "HSE06": {"program": "our DFT code", "charge": -1, "energy_eV": 3.27, "by_charge_with_fermi_level_at_valence_band_top_eV": {"+2": 3.74, "+1": 3.91, "0": 4.53, "−1": 5.88}}, "rev-vdW-DF2": {"program": "VASP, shifted towards our DFT code", "charge": -1, "energy_eV": 2.99}, "agreement": {"on_the_sign": "they agree", "spread_eV": 0.28, "spread_as_percent_of_the_mean_size": 9}}, "explaining_quantities": {"about": "These are for the first supercell, and the charges that came out stable, except those whose energy is only an estimate. Each functional relaxes from the last one's structure, and stops once it's predicted to gain under 8 meV more (16 in r²SCAN, after its first step), so distances may be a few hundredths of an Å off its own minimum, or still the last one's. One k-point can split bonds that should be equal, by as much as 6% for a soft centre in a narrow gap, and so a splitting of that size doesn't show a real distortion. A guest's move off its site may be false too. Orbitals are Kohn–Sham ones at the supercell's one k-point, which misses the band edges, and count from that functional's own valence-band top with no correction for the cell's charge, so they aren't transition levels. The nearest atoms needn't all be bonded.", "host_band_edges_on_r²SCAN's_structure_with_the_mean_potentials_aligned": {"r²SCAN": {"valence_band_top_eV": 0.0, "conduction_band_bottom_eV": 4.48}, "HSE06": {"valence_band_top_eV": -0.63, "conduction_band_bottom_eV": 4.59}}, "host_static_permittivity_in_r²SCAN_principal_values": [8.0, 8.0, 9.3], "r²SCAN": {"moments_and_shares": "within VASP's atomic spheres", "nearest_atoms_of_the_replaced_atom_Å": {"N": [1.94, 1.94, 1.94, 1.95]}, "by_charge": {"0": {"nearest_atoms_Å": {"N": [2.26, 2.28, 2.28, 2.34]}, "guest_off_its_site_Å": 0.17, "largest_move_of_a_host_atom_Å": 0.49, "percent_of_the_trapped_carrier_on_the_guest": 17}, "-1": {"nearest_atoms_Å": {"N": [2.3, 2.3, 2.31, 2.35]}, "guest_off_its_site_Å": 0.02, "largest_move_of_a_host_atom_Å": 0.41, "the_cell's_moment_μB": 0, "highest_filled_orbital": {"eV": 0.57, "percent_on_the_guest": 14}, "lowest_empty_orbital": {"eV": 5.53, "percent_on_the_guest": 2}}}}, "HSE06": {"moments_and_shares": "Hirshfeld's and Voronoi's, in our DFT code", "nearest_atoms_of_the_replaced_atom_Å": {"N": [1.93, 1.93, 1.94, 1.95]}, "by_charge": {"+2": {"nearest_atoms_Å": {"N": [2.27, 2.29, 2.3, 2.35]}, "guest_off_its_site_Å": 0.14, "largest_move_of_a_host_atom_Å": 0.44, "the_cell's_moment_μB": 3, "moment_on_the_guest_μB": 0.23, "highest_filled_orbital": {"eV": 0.02, "percent_on_the_guest": 6}, "lowest_empty_orbital": {"eV": 1.37, "percent_on_the_guest": 7}}, "+1": {"nearest_atoms_Å": {"N": [2.28, 2.28, 2.28, 2.34]}, "guest_off_its_site_Å": 0.16, "largest_move_of_a_host_atom_Å": 0.44, "the_cell's_moment_μB": 2, "moment_on_the_guest_μB": 0.16, "highest_filled_orbital": {"eV": 0.15, "percent_on_the_guest": 6}, "lowest_empty_orbital": {"eV": 1.46, "percent_on_the_guest": 8}}, "0": {"nearest_atoms_Å": {"N": [2.28, 2.28, 2.3, 2.34]}, "guest_off_its_site_Å": 0.16, "largest_move_of_a_host_atom_Å": 0.52, "the_cell's_moment_μB": 1, "moment_on_the_guest_μB": 0.08, "highest_filled_orbital": {"eV": 0.37, "percent_on_the_guest": 7}, "lowest_empty_orbital": {"eV": 1.94, "percent_on_the_guest": 8}}, "-1": {"nearest_atoms_Å": {"N": [2.28, 2.28, 2.29, 2.34]}, "guest_off_its_site_Å": 0.01, "largest_move_of_a_host_atom_Å": 0.4, "the_cell's_moment_μB": 0, "highest_filled_orbital": {"eV": 0.48, "percent_on_the_guest": 7}, "lowest_empty_orbital": {"eV": 6.27, "percent_on_the_guest": 2}}}}, "DD-RSH-CAM": {"moments_and_shares": "Hirshfeld's and Voronoi's, in our DFT code", "nearest_atoms_of_the_replaced_atom_Å": {"N": [1.93, 1.93, 1.94, 1.95]}, "by_charge": {"+2": {"nearest_atoms_Å": {"N": [2.26, 2.29, 2.29, 2.35]}, "guest_off_its_site_Å": 0.14, "largest_move_of_a_host_atom_Å": 0.43, "the_cell's_moment_μB": 3, "moment_on_the_guest_μB": 0.23, "highest_filled_orbital": {"eV": -0.01, "percent_on_the_guest": 6}, "lowest_empty_orbital": {"eV": 2.58, "percent_on_the_guest": 8}}, "+1": {"nearest_atoms_Å": {"N": [2.28, 2.28, 2.28, 2.34]}, "guest_off_its_site_Å": 0.16, "largest_move_of_a_host_atom_Å": 0.43, "the_cell's_moment_μB": 2, "moment_on_the_guest_μB": 0.17, "highest_filled_orbital": {"eV": 0.12, "percent_on_the_guest": 6}, "lowest_empty_orbital": {"eV": 2.74, "percent_on_the_guest": 9}}, "0": {"nearest_atoms_Å": {"N": [2.27, 2.28, 2.28, 2.34]}, "guest_off_its_site_Å": 0.16, "largest_move_of_a_host_atom_Å": 0.49, "the_cell's_moment_μB": 1, "moment_on_the_guest_μB": 0.08, "highest_filled_orbital": {"eV": 0.33, "percent_on_the_guest": 7}, "lowest_empty_orbital": {"eV": 3.2, "percent_on_the_guest": 9}}, "-1": {"nearest_atoms_Å": {"N": [2.28, 2.28, 2.29, 2.34]}, "guest_off_its_site_Å": 0.01, "largest_move_of_a_host_atom_Å": 0.39, "the_cell's_moment_μB": 0, "highest_filled_orbital": {"eV": 0.46, "percent_on_the_guest": 7}, "lowest_empty_orbital": {"eV": 7.1, "percent_on_the_guest": 2}}}}}, "structure": {"host": {"relaxed_in": "r²SCAN", "relaxed_by": "our DFT code", "cell": {"a": 10.019, "b": 6.231, "c": 7.364, "beta": 132.87}, "sites": [["Ga", "2a", 0, 0, 0], ["Al", "2a", 0.0854, 0, 0.6667], ["Al", "2a", 0.5012, 0, 0.0005], ["Al", "2a", 0.5827, 0, 0.666], ["Al", "4b", 0.2511, 0.2502, 0.5008], ["Al", "4b", 0.3348, 0.2494, 0.1681], ["N", "2a", 0.3109, 0, 0.0007], ["N", "2a", 0.3929, 0, 0.6667], ["N", "2a", 0.8052, 0, 1], ["N", "2a", 0.8928, 0, 0.6602], ["N", "4b", 0.0613, 0.2506, 0.5008], ["N", "4b", 0.1471, 0.2548, 0.1709]], "starting_structure": "an ordered model of a disordered alloy, made by putting other elements into a structure from the Materials Project or the Crystallography Open Database and relaxing it with the learned potential PET-OMat"}, "defect_in_r²SCAN": {"supercell_vectors_Å": [[-5.009, -6.231, -5.396], [5.009, -6.231, 5.396], [-5.01, -6.231, 5.398]], "the_16_nearest_atoms_from_the_guest_by_charge_Å": {"0": [["N", 0.76, 0.0, -2.13], ["N", 0.67, 1.8, 1.22], ["N", 0.66, -1.81, 1.22], ["N", -2.34, 0.0, 0.16], ["N", 3.01, 0.0, 0.16], ["Al", -0.05, 1.63, -2.65], ["Al", -0.05, -1.63, -2.65], ["Al", -2.66, 0.0, -1.65], ["Al", 2.64, 0.0, -1.7], ["Al", -0.02, 3.15, 0.2], ["Al", -0.02, -3.15, 0.2], ["Al", 2.49, 1.6, 1.11], ["Al", 2.49, -1.6, 1.11], ["Al", -2.62, 1.57, 1.09], ["Al", -2.62, -1.57, 1.09], ["Al", -0.03, 1.6, 2.89]], "-1": [["N", 0.75, 1.87, 1.11], ["N", 0.75, -1.87, 1.11], ["N", 0.77, 0.0, -2.17], ["N", -2.35, 0.0, 0.02], ["N", 3.07, 0.0, 0.03], ["Al", -2.6, 0.0, -1.8], ["Al", 0.04, 3.16, 0.06], ["Al", 2.55, 1.6, 0.96], ["Al", 0.04, -3.16, 0.06], ["Al", 2.55, -1.6, 0.96], ["Al", 0.04, -1.56, -2.76], ["Al", 0.04, 1.56, -2.76], ["Al", -2.59, -1.57, 0.94], ["Al", -2.59, 1.57, 0.94], ["Al", 2.58, 0.0, -1.85], ["Al", 0.03, 1.62, 2.76]]}}}, "notes": {"on all the methods": ["Charges from +3 to −1 were calculated, in a supercell of 64 atoms whose images lie 9.6 Å apart. There, at one mean-value k-point, away from Γ, VASP relaxed 47 defect structures with PBEsol, and then, with r²SCAN, the best at each charge that the defect held. A relaxation stops, often at its first step in the second functional, once it is predicted to gain under 4 meV more in the first or 8 meV in the second (16 after its first step), and that gain is counted. One that runs out of steps may have up to 50 meV left. The size correction (after Kumagai and Oba) uses a static permittivity of 8.0 to 9.3 by axis. Of the structures in PBEsol, 16 began from random distortions, at charges of +2, +1, 0 and −1. Where PBEsol left other forms near the best there, the lowest few were relaxed in r²SCAN too. Last, two in PBEsol began from the best structure of a nearby charge. That stage found no clearly lower state that is counted.", "Only the nearest neighbours are listed, so longer bonds may be left out.", "Every value leaves out spin–orbit coupling, which in r²SCAN hardly changes the host's gap.", "The host was relaxed with its symmetry kept. On a coarser k-mesh that both codes took, VASP's gap with the supercell's PAW files differs from our DFT code's in HSE06 by −0.008 eV (−0.2%), and in DD-RSH-CAM by −0.045 eV (−0.7%). The conduction-band bottom is set by our DFT code's gap, so depths below it from VASP's cells would change by as much against VASP's own.", "DD-RSH-CAM's share of exact exchange comes from the electronic permittivity in r²SCAN, and wasn't made self-consistent. Fitted to the screening in the random-phase approximation on r²SCAN's bands, its inverse range is 1.44 Å⁻¹.", "The search can still miss a lower structure. In 91 settled defects of a random sample, twelve further random starting structures at each charge that they held lowered the least energy at some Fermi level by over 0.1 eV in 11, in r²SCAN's first supercell. The median of those falls was 0.4 eV (17% of the gap), and the largest 1.9 eV. Counting unstable charges too, 27 of 424 states fell by over 0.1 eV. This record's values include no such further random structures.", "To scale any error here, 0.1 eV is 1.9% of this crystal's gap in HSE06. The tests and other runs of ours that the methods' notes cite mostly used earlier builds of the programs."], "on r²SCAN": ["Aligned by the mean electrostatic potential, HSE06's valence-band top lies 0.63 eV below r²SCAN's, and its conduction-band bottom 0.11 eV above r²SCAN's, whose gap is 4.48 eV with the supercell's settings. Unless it is said below, a deep level stays put while those edges move, so its depth changes by that edge's shift.", "With r²SCAN, VASP also relaxed the states that are stable or nearly so in a larger supercell, of 128 atoms whose images lie 11.8 Å apart, and corrected them likewise. That changed their energies by +0.06 eV at 0, +0.04 eV at 0 with the hole trapped and +0.11 eV at −1. The results include those changes, while the structures and the relaxation that follows a capture are the first cell's. Any other charge takes the change of the nearest one that was repeated without a trapped carrier. Counting from the valence-band top, the first cell alone gave (0/−1) at 1.66 eV. A still larger cell might move the formation energy by up to as much again, either way.", "At the level (0/−1) the hole is localised on a single N (one with 3 Al and 1 Sr neighbours). Its energy is taken from the orbital that it empties, in the distorted cell with that orbital filled, since r²SCAN would spread it out, and moves with the valence-band top from r²SCAN to HSE06. It isn't known whether the defect can turn positive, since no starting structure put a second hole into the first one's distortion.", "At a charge of −1, it has 4 N at 2.30 to 2.35 Å, where Ga had 4 N at 1.94 Å. At a charge of 0 the defect has the localised hole. 60% of its orbital is on one N, with 17% on one Sr nearby. The N's 3 bonds to Al, of 1.82 Å, lengthen by between 0.07 and 0.10 Å, and its bond to Sr, of 2.31 Å, shortens by 0.04 Å.", "These energies put the crystal 2 meV per atom above its competing phases of other formulas, which is within the functional's error, so it is taken as level with them, which narrows the chemical potentials' range or fixes them.", "At a charge of 0 the defect can capture an electron from the conduction-band bottom, which frees 3.50 eV. The atoms then move, by 1.8 amu^½ Å in mass-weighted distance, and give 0.74 eV to phonons, so the emission peaks at 2.76 eV. Of that relaxation, 0.25 eV is the correction for the cell's size, mostly for the ions' polarisation beyond it. The motion and its forces are only those within the cell. By the forces that set off that motion, the phonons' mean energy is 72 meV, and so the Huang–Rhys factor is 10. That makes the band 0.55 eV wide at half its height in the cold, and 0.58 eV at 300 K. The two states' parabolas cross 2.6 eV up, which is the classical barrier to capture without light. Any error in HSE06's gap passes into these energies. Stiff modes rule the phonons' mean energy, so the Huang–Rhys factor is a lower bound. In our tests of an earlier version of this method in GaN, emission peaks were 0.15 to 0.9 eV too low, or 4 to 26% of its gap.", "At a charge of +1 at least one starting structure didn't settle, or moved atoms too far out for this cell, and is left out. At a charge of +1, r²SCAN's own state would be stable. It is left out, since this method can't put a further hole's energy on the same footing as the trapped first one's, so the defect may well turn positive.", "These further numbers aren't settled. States at a charge of +2 and +1 aren't counted, since this method can't put a further, loosely held hole on the same footing as the trapped first one. If they are counted, then by r²SCAN's own states, at +3, +2, +1, 0 and −1, without the trapped one, (+2/+1) lies 0.42 eV above the valence-band top, and (+1/0) lies 0.88 eV above the valence-band top.", "N₂ is taken as no richer than at 1000 K and 1 bar, and all else is at 0 K.", "The supercell's shape and volume were held, and the strain around this Sr reaches its images, so the formation energies may be too high or too low.", "HSE06 often makes so wide a gap too narrow, by a few tenths of an eV or, in the widest, by over 2 eV, so levels may lie further from one edge or both than is given, and one just inside the true gap may be missed. The edges' error also passes into the formation energies of charged states, and of those with a shallow or localised carrier.", "The chemical potentials rest on energies at 0 K in r²SCAN, by our DFT code, of the elements, the host and any competing phases, each relaxed within its symmetry and searched for lower magnetic states in small cells. Those phases were picked from lists of known and predicted crystals by earlier calculations and learned potentials' estimates, so one may have been missed. Unmeasured cells that seem to be only the host with a little of the guest weren't counted."], "on HSE06": ["Our DFT code then relaxed the perfect cell and six of the defect's structures in HSE06, on the same lattice. The perfect cell's atoms moved by up to 0.01 Å, which gained 0.01 eV, and the defect's structures were given the same moves beforehand. The valence-band top and the gap of 5.23 eV are HSE06's by our DFT code for the crystal's own cell, whose atoms were relaxed likewise, but on a k-mesh and with its symmetry kept. That hardly changed the gap.", "At each structure's end our DFT code searched for a lower electronic state, with the net spin free. The atoms were held in that search, so it can miss a state that is lower only once they have moved. For the states that count it found none more than 0.03 eV lower.", "With r²SCAN, VASP also relaxed the states that are stable or nearly so in a larger supercell, of 128 atoms whose images lie 11.8 Å apart, and corrected them likewise. That changed their energies by +0.04 eV at 0 and +0.11 eV at −1. HSE06 wasn't run in that cell, and its energies at those charges are given the same changes. Any other charge takes the change of the nearest one that was repeated without a trapped carrier. Where its own hole is spread and not trapped, that state takes the change of the one without it.", "As the Fermi level rises through the gap, the defect's charge goes from +2 to +1, then 0, then −1. (+2/+1) lies 0.16 eV above the valence-band top and 5.07 eV below the conduction-band bottom. (+1/0) lies 0.62 eV above the valence-band top and 4.60 eV below the conduction-band bottom. (0/−1) lies 1.35 eV above the valence-band top and 3.88 eV below the conduction-band bottom.", "Counting from the valence-band top, the study from r²SCAN's energies, in the same gap, has (0/−1) at 1.73 eV. That study's energy at a charge of 0 isn't plain r²SCAN's, whose self-interaction tends to spread a carrier. The trapped hole's energy is taken from its orbital, as calculated in the same structure without that carrier.", "At a charge of −1, it has 4 N at 2.28 to 2.34 Å, where Ga had 4 N at 1.93 Å. At a charge of 0, with one unpaired electron and 66% of the atoms' spin on one N, it has 4 N at 2.28 to 2.34 Å, where Ga had 4 N at 1.93 Å. At a charge of +1, with two unpaired electrons and 65% of the atoms' spin on two N, it has 4 N at 2.28 to 2.34 Å, where Ga had 4 N at 1.93 Å. At a charge of +2, with three unpaired electrons and 64% of the atoms' spin on three N, it has 4 N at 2.27 to 2.35 Å, where Ga had 4 N at 1.93 Å.", "The defect's own relaxation in HSE06 gained 0.05 eV at +3, 0.18 eV at +2, 0.08 eV at +1, 0.01 eV at 0 and 0.01 eV at −1. With self-interaction taken out, the study in r²SCAN traps a hole 1.73 eV from the valence-band top, at a charge of 0. Methods can differ by half an eV or more on such a carrier, even on one structure.", "At a charge of 0 the defect can capture an electron from the conduction-band bottom, which frees 3.88 eV. The atoms then move, by 1.8 amu^½ Å in mass-weighted distance, and give 0.82 eV to phonons, so the emission peaks at 3.06 eV. Of that relaxation, 0.21 eV is the correction for the cell's size, mostly for the ions' polarisation beyond it. The motion and its forces are only those within the cell. By the forces that set off that motion, the phonons' mean energy is 73 meV, and so the Huang–Rhys factor is 11. That makes the band 0.58 eV wide at half its height in the cold, and 0.61 eV at 300 K. The two states' parabolas cross 2.9 eV up, which is the classical barrier to capture without light. Any error in HSE06's gap passes into these energies. Stiff modes rule the phonons' mean energy, so the Huang–Rhys factor is a lower bound. This hybrid's light, as it's calculated here, wasn't checked against measurement.", "At a charge of +1 at least one starting structure didn't settle, or moved atoms too far out for this cell, and is left out. That near the valence-band top, and at so high a charge, (+2/+1) may not lie in the gap at all, given the error of the correction for the cell's size.", "No starting structure put a second hole into the first one's distortion, so a state with two may lie lower than any here, which would deepen its level or add one.", "HSE06 often makes so wide a gap too narrow, by a few tenths of an eV or, in the widest, by over 2 eV, so levels may lie further from one edge or both than is given, and one just inside the true gap may be missed.", "The search can miss holes that are trapped on separate anions, and the hybrid was given a further start for them only where its notes say so, on one choice of atoms. So a state with several holes may lie lower than any here, by some tenths of an eV or more, which would move or add levels on the valence band's side."], "on DD-RSH-CAM": ["Our DFT code then relaxed the perfect cell and six of the defect's structures in DD-RSH-CAM, on the same lattice. The perfect cell's atoms moved by up to 0.01 Å, which gained 0.00 eV, and the defect's structures were given the same moves beforehand. The valence-band top and the gap of 5.99 eV are DD-RSH-CAM's by our DFT code for the crystal's own cell, whose atoms were relaxed likewise, but on a k-mesh and with its symmetry kept. That hardly changed the gap. DD-RSH-CAM's share of exact exchange falls from 100% at short range to 23% at long range, which is the inverse of the crystal's electronic permittivity, and is half way between at 0.3 Å.", "At each structure's end our DFT code searched for a lower electronic state, with the net spin free. The atoms were held in that search, so it can miss a state that is lower only once they have moved. For the states that count it found none more than 0.03 eV lower.", "With r²SCAN, VASP also relaxed the states that are stable or nearly so in a larger supercell, of 128 atoms whose images lie 11.8 Å apart, and corrected them likewise. That changed their energies by +0.04 eV at 0 and +0.11 eV at −1. DD-RSH-CAM wasn't run in that cell, and its energies at those charges are given the same changes. Any other charge takes the change of the nearest one that was repeated without a trapped carrier. Where its own hole is spread and not trapped, that state takes the change of the one without it.", "As the Fermi level rises through the gap, the defect's charge goes from +2 to +1, then 0, then −1. (+2/+1) lies 0.80 eV above the valence-band top and 5.19 eV below the conduction-band bottom. (+1/0) lies 1.28 eV above the valence-band top and 4.71 eV below the conduction-band bottom. (0/−1) lies 2.02 eV above the valence-band top and 3.97 eV below the conduction-band bottom.", "Counting from the valence-band top, the study from r²SCAN's energies, in HSE06's gap of 5.2 eV, has (0/−1) at 1.73 eV. That puts (0/−1) 3.50 eV below HSE06's conduction-band bottom. That study's energy at a charge of 0 isn't plain r²SCAN's, whose self-interaction tends to spread a carrier. The trapped hole's energy is taken from its orbital, as calculated in the same structure without that carrier.", "At a charge of −1, it has 4 N at 2.28 to 2.34 Å, where Ga had 4 N at 1.94 Å. At a charge of 0, with one unpaired electron and 69% of the atoms' spin on one N, it has 4 N at 2.27 to 2.34 Å, where Ga had 4 N at 1.94 Å. At a charge of +1, with two unpaired electrons and 70% of the atoms' spin on two N, it has 4 N at 2.28 to 2.34 Å, where Ga had 4 N at 1.94 Å. At a charge of +2, with three unpaired electrons and 69% of the atoms' spin on three N, it has 4 N at 2.26 to 2.35 Å, where Ga had 4 N at 1.94 Å.", "The defect's own relaxation in DD-RSH-CAM gained 0.10 eV at +3, 0.34 eV at +2, 0.12 eV at +1, 0.02 eV at 0 and 0.01 eV at −1. With self-interaction taken out, the study in r²SCAN traps a hole 1.73 eV from the valence-band top, at a charge of 0. Methods can differ by half an eV or more on such a carrier, even on one structure.", "At a charge of 0 the defect can capture an electron from the conduction-band bottom, which frees 3.97 eV. The atoms then move, by 1.9 amu^½ Å in mass-weighted distance, and give 0.87 eV to phonons, so the emission peaks at 3.10 eV. Of that relaxation, 0.24 eV is the correction for the cell's size, mostly for the ions' polarisation beyond it. The motion and its forces are only those within the cell. By the forces that set off that motion, the phonons' mean energy is 72 meV, and so the Huang–Rhys factor is 12. That makes the band 0.59 eV wide at half its height in the cold, and 0.63 eV at 300 K. The two states' parabolas cross 2.7 eV up, which is the classical barrier to capture without light. Any error in DD-RSH-CAM's gap passes into these energies. Stiff modes rule the phonons' mean energy, so the Huang–Rhys factor is a lower bound. This hybrid's light, as it's calculated here, wasn't checked against measurement.", "At a charge of +1 at least one starting structure didn't settle, or moved atoms too far out for this cell, and is left out.", "No starting structure put a second hole into the first one's distortion, so a state with two may lie lower than any here, which would deepen its level or add one.", "The search can miss holes that are trapped on separate anions, and the hybrid was given a further start for them only where its notes say so, on one choice of atoms. So a state with several holes may lie lower than any here, by some tenths of an eV or more, which would move or add levels on the valence band's side."]}, "run_times": ["HSE06 single point, with a search for lower states, in our DFT code, 2 runs (64 atoms): 61 to 99 s each on 8 vCPUs (AMD EPYC).", "HSE06 relaxation, with a search for lower states, in our DFT code, 7 runs (64 atoms): 53 to 1,189 s each on 8 vCPUs (AMD EPYC, Intel Xeon).", "HSE06 band edges of the host in our DFT code (16 atoms): 16 s on 16 vCPUs (AMD EPYC).", "HSE06 relaxation of the host's own cell in our DFT code (16 atoms): 155 s on 8 vCPUs (Intel Xeon).", "HSE06 band edges of the host in our DFT code (16 atoms): 84 s on 8 vCPUs (Intel Xeon).", "DD-RSH-CAM single point, with a search for lower states, in our DFT code, 2 runs (64 atoms): 79 to 124 s each on 8 vCPUs (AMD EPYC, Intel Xeon).", "DD-RSH-CAM relaxation, with a search for lower states, in our DFT code, 7 runs (64 atoms): 70 to 757 s each on 8 vCPUs (AMD EPYC, Intel Xeon).", "DD-RSH-CAM band edges of the host in our DFT code (16 atoms): 28 s on 16 vCPUs (AMD EPYC).", "DD-RSH-CAM relaxation of the host's own cell in our DFT code (16 atoms): 94 s on 8 vCPUs (AMD EPYC).", "DD-RSH-CAM band edges of the host in our DFT code (16 atoms): 79 s on 8 vCPUs (AMD EPYC).", "HSE06 single point of a reference in our DFT code, 2 runs (1 to 4 atoms): 29 to 38 s each on 8 vCPUs (AMD EPYC).", "r²SCAN single point, with a search for lower states, in our DFT code, 3 runs (64 atoms): 20 to 45 s each on 8 vCPUs (AMD EPYC).", "r²SCAN single point of a reference in our DFT code, 2 runs (1 to 4 atoms): 4 to 7 s each on 8 vCPUs (AMD EPYC)."]}